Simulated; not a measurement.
{"formula": "CsPb(BF4)3", "space_group": "Cm", "property": "band gap", "method": {"name": "HSE06, without phonons or spin–orbit coupling, but for the values that name the coupling", "program": "dft", "known_error": "In our tests on ten halides of Tl or Pb, HSE06 without spin–orbit coupling missed the measured gap by 0.3 eV on average, either way."}, "notes": ["The change that spin–orbit coupling makes to the gap is from HSE06 made self-consistent with it.", "In our tests on five halides of Tl or Pb, HSE06's gap with the coupling was 0.4 to 1.0 eV narrower than the measured one.", "Coordinates of k are in the reciprocal axes of the conventional cell."], "caution": "The crystal's structure or ground state is in some doubt; see the notes after the results.", "values": {"band_gap_eV": 8.54, "gap_type": "direct", "valence_top_at": "zone-boundary point k = (1, 0, 0.5)", "conduction_bottom_at": "zone-boundary point k = (1, 0, 0.5)", "least_direct_gap_eV": 8.54, "band_gap_with_spin_orbit_eV": 7.26, "least_direct_gap_with_spin_orbit_eV": 7.26}, "structure": {"cell": {"a": 9.027, "b": 9.438, "c": 6.502, "beta": 76.68}, "sites": [["Cs", "2a", 0.048, 0, -0.2038], ["Pb", "2a", 0.5925, 0, 0.4254], ["B", "2a", 0.4499, 0, 0.9214], ["B", "4b", 0.3797, 0.2794, 0.4072], ["F", "2a", 0.3021, 0, 1.0329], ["F", "2a", 0.5542, 0, 0.053], ["F", "4b", -0.0196, 0.3799, 0.7869], ["F", "4b", 0.0363, 0.2114, 0.3947], ["F", "4b", 0.3396, 0.1361, 0.4268], ["F", "4b", 0.2981, 0.3534, 0.5854], ["F", "4b", 0.3433, 0.3396, 0.228]], "relaxed_in": "r²SCAN", "starting_structure": "a calculated one from the Materials Project"}, "ground_state": {"method": "r²SCAN", "program": "dft", "energy_above_hull_meV_per_atom": 11, "band_gap_eV": 7.57, "band_gap_with_spin_orbit_eV": 6.26, "magnetic_order": "none"}, "notes_on_the_results": {"notes": ["The remaining notes are on the crystal's structure and ground state.", "The crystal's relaxation moved far from the starting structure."]}, "run_times": {"this_property": ["HSE06 single point with band energies, 2 runs (17 atoms): 20 s (18 k-points, bands at 3 k-points) and 35 s (3×3×3 k-mesh, bands at 7 k-points) on 16 vCPUs (Intel Xeon).", "HSE06+SOC single point with band energies (17 atoms, 18 k-points, bands at 3 k-points): 3.4 min on 16 vCPUs (Intel Xeon).", "Together these used 69 vCPU-minutes."]}}